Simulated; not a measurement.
{"formula": "Ba2RhO4", "space_group": "I4/mmm", "property": "magnetocrystalline anisotropy and orbital moments", "method": {"name": "r²SCAN with spin–orbit coupling, by second variation with a local stand-in for r²SCAN's exchange–correlation kernel in the spins' response", "program": "dft", "known_error": "On 20 ferromagnetic metals in our tests, given their measured structures and orders, it had the measured easy direction for 15 and the anisotropy constant within a factor of two for 10, but another order can reverse its sign."}, "notes": ["These values belong to the calculated collinear order, which may well not be the real one, and another order would have others.", "The finest k-mesh has 3,888 points, with 69 empty bands and a smearing of 0.1 eV.", "An element's sites are numbered as they come in the structure.", "The remaining notes are on the crystal's structure and ground state.", "Without a U, r²SCAN can turn an insulating oxide or halide with moments into a metal.", "r²SCAN can give a metal moments that are too large, or that the real one lacks, and can choose the wrong order."], "caution": "The crystal's structure or ground state is in some doubt; see the notes after the results.", "values": {"anisotropy_constant_MJ_per_m3": null}, "structure": {"cell": {"a": 4.005, "c": 13.319}, "sites": [["Ba", "4e", 0, 0, 0.3556], ["Rh", "2a", 0, 0, 0], ["O", "4c", 0, 0.5, 0], ["O", "4e", 0, 0, 0.1538]], "relaxed_in": "r²SCAN", "starting_structure": "a calculated one, made by putting other elements into a structure from the Materials Project or the Crystallography Open Database and relaxing it with the learned potential PET-OMat"}, "ground_state": {"method": "r²SCAN", "program": "dft", "energy_above_hull_meV_per_atom": 10, "magnetic_order": "ferromagnetic", "kind_of_order_is_decided_in_this_method": false}, "notes_on_the_results": {"notes": ["None of the figures below is given as a value, since it is an oxide or a halide that comes out as a metal, which is often false and then spoils the anisotropy.", "Spin–orbit coupling is added to the collinear state by second variation. In r²SCAN the spin moments within atomic spheres are Rh 0.58, O1 0.15, O2 0.04 μB. The net spin moment gives μ₀M = 0.12 T.", "The spins come out lying in the plane at right angles to c. Along c they cost 0.114 meV per magnetic atom more, so K = −0.171 MJ/m³, to within about 0.179 from the k-points and their smearing.", "Orbital moments within atomic spheres, in second variation, with the spins along c and then along a, and positive where parallel to the atom's spin: Rh 0.057 and 0.059; O1 0.004 and 0.010; O2 0.002 and 0.002 μB.", "The remaining notes are on the crystal's structure and ground state.", "The magnetic order is undecided, since the lowest states are too close to rank with confidence.", "The ground state leaves out spin–orbit coupling, which is strong on Rh, and can change or remove the moments, and with them the order and any gap."]}, "run_times": {"this_property": ["r²SCAN single point with force-theorem magnetic anisotropy (7 atoms, 486 k-points, spin-polarised): 46 s on 4 vCPUs (AMD EPYC).", "r²SCAN single point with force-theorem magnetic anisotropy (7 atoms, 486 k-points, 3,888-point k-mesh for the non-self-consistent bands, spin-polarised): 42 s on 16 vCPUs (AMD EPYC).", "pymatgen, Ewald sums of magnetic dipoles: 1 s on 4 vCPUs (AMD EPYC).", "Together these used 14 vCPU-minutes."]}}